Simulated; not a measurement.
{"series": "surface segregation, as the face changes (dopant: Sn; crystal: Ge; cover: H)", "what_changes": "the face", "about": "These values are gathered from the members' own records, and the series may have further members that aren't given here. A pair of members is compared in the methods that have both. The methods disagree on it if two put it in opposite orders, each by more than any stated margin, and it's otherwise too close to tell if one is within that margin. Signs are counted likewise. A percentage is null where the mean size is within the margin. Agreement between methods doesn't show that they're right.", "quantities": [{"quantity": "the segregation energy from a deep layer to the lowest site in the outermost layer of the atoms that it replaces, with any cover left in place, in eV", "methods_and_checks": ["Plane-wave PAW DFT on slabs in the DFT code, with no zero-point terms. The structures were relaxed with r²SCAN+rVV10, and any other method is a single point on those. This sort of step missed our check against measurements. Against 6 measured segregation enthalpies on Si(001) and Ge(001), r²SCAN+rVV10 was off by 0.29 eV on average (53% of their mean size), and too low in 4. On the same structures the error was 0.30 eV (53%) in HSE06-D3(BJ), 0.26 eV (47%) in rev-vdW-DF2, 0.28 eV (51%) in RPBE. Of 9 differences over 0.3 eV between those cases, r²SCAN+rVV10 had the right sign in 8, and was off by 0.39 eV (72%) on average. The references are all one laboratory's, from growth that may not have reached equilibrium, and no compound was checked. RPBE has no dispersion term, so can put a state that dispersion binds, as it does a large adsorbed molecule, far too high. The methods' agreement is therefore also counted without it. "], "members": [{"member": "(001)-2×1, in a cell of four dimers", "r²SCAN+rVV10": -0.07, "HSE06-D3(BJ)": -0.04, "rev-vdW-DF2": -0.09, "RPBE": -0.1}, {"member": "(110)", "r²SCAN+rVV10": 0.04, "HSE06-D3(BJ)": 0.07, "rev-vdW-DF2": 0.01, "RPBE": 0.01, "ωB97M-V": 0.05}, {"member": "(111)", "r²SCAN+rVV10": 0.08, "HSE06-D3(BJ)": 0.11, "rev-vdW-DF2": 0.07, "RPBE": 0.08}], "agreement": {"margin": 0.03, "all methods but RPBE": {"on_each_member's_sign": {"agree": 2, "disagree": 0, "too_close_to_tell": 1}, "on_each_pair's_order": {"agree": 3, "disagree": 0}}, "all methods": {"on_each_member's_sign": {"agree": 2, "disagree": 0, "too_close_to_tell": 1}, "on_each_pair's_order": {"agree": 3, "disagree": 0}}, "HSE06-D3(BJ) against r²SCAN+rVV10": {"on_each_member's_sign": {"agree": 3, "disagree": 0}, "on_each_pair's_order": {"agree": 3, "disagree": 0}, "mean_difference": 0.03, "mean_absolute_difference_as_percent_of_the_mean_size": 47.4, "mean_absolute_difference_in_changes_between_members_as_percent_of_their_mean_size": 0.0}, "rev-vdW-DF2 against r²SCAN+rVV10": {"on_each_member's_sign": {"agree": 2, "disagree": 0, "too_close_to_tell": 1}, "on_each_pair's_order": {"agree": 3, "disagree": 0}, "mean_difference": -0.02, "mean_absolute_difference_as_percent_of_the_mean_size": 31.6, "mean_absolute_difference_in_changes_between_members_as_percent_of_their_mean_size": 13.3}, "RPBE against r²SCAN+rVV10": {"on_each_member's_sign": {"agree": 2, "disagree": 0, "too_close_to_tell": 1}, "on_each_pair's_order": {"agree": 3, "disagree": 0}, "mean_difference": -0.02, "mean_absolute_difference_as_percent_of_the_mean_size": 31.6, "mean_absolute_difference_in_changes_between_members_as_percent_of_their_mean_size": 20.0}}}, {"quantity": "the segregation energy from a deep layer to the lowest site in the second outermost layer of the atoms that it replaces, with any cover left in place, in eV", "methods_and_checks": ["Plane-wave PAW DFT on slabs in the DFT code, with no zero-point terms. The structures were relaxed with r²SCAN+rVV10, and any other method is a single point on those. This sort of step missed our check against measurements. Against 6 measured segregation enthalpies on Si(001) and Ge(001), r²SCAN+rVV10 was off by 0.29 eV on average (53% of their mean size), and too low in 4. On the same structures the error was 0.30 eV (53%) in HSE06-D3(BJ), 0.26 eV (47%) in rev-vdW-DF2, 0.28 eV (51%) in RPBE. Of 9 differences over 0.3 eV between those cases, r²SCAN+rVV10 had the right sign in 8, and was off by 0.39 eV (72%) on average. The references are all one laboratory's, from growth that may not have reached equilibrium, and no compound was checked. RPBE has no dispersion term, so can put a state that dispersion binds, as it does a large adsorbed molecule, far too high. The methods' agreement is therefore also counted without it. "], "members": [{"member": "(001)-2×1, in a cell of four dimers", "r²SCAN+rVV10": -0.11, "HSE06-D3(BJ)": -0.09, "rev-vdW-DF2": -0.1, "RPBE": -0.08}, {"member": "(110)", "r²SCAN+rVV10": -0.05, "HSE06-D3(BJ)": -0.03, "rev-vdW-DF2": -0.06, "RPBE": -0.06, "ωB97M-V": -0.05}, {"member": "(111)", "r²SCAN+rVV10": -0.03, "HSE06-D3(BJ)": 0.01, "rev-vdW-DF2": -0.02, "RPBE": -0.02}], "agreement": {"margin": 0.03, "all methods but RPBE": {"on_each_member's_sign": {"agree": 1, "disagree": 0, "too_close_to_tell": 2}, "on_each_pair's_order": {"agree": 2, "disagree": 0, "too_close_to_tell": 1}}, "all methods": {"on_each_member's_sign": {"agree": 1, "disagree": 0, "too_close_to_tell": 2}, "on_each_pair's_order": {"agree": 1, "disagree": 0, "too_close_to_tell": 2}}, "HSE06-D3(BJ) against r²SCAN+rVV10": {"on_each_member's_sign": {"agree": 1, "disagree": 0, "too_close_to_tell": 2}, "on_each_pair's_order": {"agree": 2, "disagree": 0, "too_close_to_tell": 1}, "mean_difference": 0.0267, "mean_absolute_difference_as_percent_of_the_mean_size": 42.1, "mean_absolute_difference_in_changes_between_members_as_percent_of_their_mean_size": 25.0}, "rev-vdW-DF2 against r²SCAN+rVV10": {"on_each_member's_sign": {"agree": 2, "disagree": 0, "too_close_to_tell": 1}, "on_each_pair's_order": {"agree": 2, "disagree": 0, "too_close_to_tell": 1}, "mean_difference": 0.00333, "mean_absolute_difference_as_percent_of_the_mean_size": 15.8, "mean_absolute_difference_in_changes_between_members_as_percent_of_their_mean_size": 25.0}, "RPBE against r²SCAN+rVV10": {"on_each_member's_sign": {"agree": 2, "disagree": 0, "too_close_to_tell": 1}, "on_each_pair's_order": {"agree": 1, "disagree": 0, "too_close_to_tell": 2}, "mean_difference": 0.01, "mean_absolute_difference_as_percent_of_the_mean_size": 26.3, "mean_absolute_difference_in_changes_between_members_as_percent_of_their_mean_size": 50.0}}}]}